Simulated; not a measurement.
{"formula": "CaPd4Ag", "space_group": "F-43m", "property": "surface energy and work function", "of": {"face": "(1 1 1)", "terminations": ["half a plane of Ag, with Pd at 0.54 Å beneath it as cut", "half a plane of Ag, with 3 Pd at 1.62 Å beneath it as cut"]}, "method": {"name": "r²SCAN on a slab", "program": "dft", "known_error": "In our r²SCAN tests, work functions were 0.2 eV too low on average and up to 0.7 (37 faces of 16 crystals), and five elements' mean surface energies within 21% of measurement; compounds' are untested."}, "notes": ["The surface stress is rough: in our test on one face of a metal, it went from 0.8 to 1.9 N/m with the mesh and the thickness.", "The cut leaves half of one plane on each side, and a face that ends in a whole plane can have very different values.", "The cut breaks 24.6 Pd–Ag (3.11 Å), 12.3 Ca–Pd (3.11 Å), 12.3 Pd–Pd (2.65 Å) and 8.2 Ca–Ag (3.25 Å) bonds per nm², for the two new faces together.", "The slab's two sides differ, so its energy and stress are their means, and any pair of numbers is in the order of the terminations.", "The slab is bare and stoichiometric. A learned potential (PET-OMat) chose its cut and starting positions, from which r²SCAN relaxed it, with its middle held. A reconstruction may have been missed, and no other thickness was tried."], "structure": {"cell": {"a": 7.505}, "sites": [["Ca", "4a", 0, 0, 0], ["Pd", "16e", 0.6246, 0.6246, 0.6246], ["Ag", "4c", 0.25, 0.25, 0.25]], "relaxed_in": "r²SCAN", "starting_structure": "a calculated one from the Alexandria database", "slab": {"atoms": 48, "thickness_A": 17.3, "surface_cell": {"a": 5.31, "b": 9.19, "gamma": 90.0}}}, "values": {"mean_surface_energy_J_per_m2": 1.29, "work_function_eV": [3.87, 4.79], "mean_tensile_surface_stress_averaged_over_directions_N_per_m": 0.9, "outer_atoms_move_out_from_slab_middle_A": [{"Ag": -0.35}, {"Ag": -0.52}]}, "ground_state": {"method": "r²SCAN", "program": "dft", "energy_above_hull_meV_per_atom": 16, "magnetic_order": "none"}, "notes_on_the_results": {"notes": ["Another cut of this face gives 1.32 J/m², as the mean of its two sides."]}, "run_times": {"this_property": ["The learned potential PET-OMat, first guess at the structure, which DFT may not use (6 atoms): 11 s on 4 vCPUs (AMD EPYC).", "The learned potential PET-OMat, screening and relaxations of candidate slabs, 3 runs (at most 112 atoms): from 41 s (1 face) to 2.1 min (7 faces) on 16 vCPUs, summing to 3.5 min.", "r²SCAN relaxation in a fixed cell, 6 runs (cell with vacuum, 4 steps): from 15 s (24 atoms, 49 k-points) to 4.5 min (60 atoms, 20 k-points) on 16 vCPUs, summing to 7.8 min.", "r²SCAN single point, 9 runs: from 16 s (24 atoms, 121 k-points, cell with vacuum) to 11 min (60 atoms, 48 k-points, cell with vacuum) on 16 vCPUs, summing to 22 min.", "r²SCAN single point, 3 runs (6 atoms): from 1.9 min (1,815 k-points) to 3.9 min (2,200 k-points) on 4 vCPUs (Intel Xeon), summing to 8.2 min.", "Together these used 9.5 vCPU-hours.", "These runs were for 6 cuts of its faces together."]}}